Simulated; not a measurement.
{"formula": "C22H16F6O2S2", "space_group": "P-1", "property": "Bader charges", "method": {"name": "r²SCAN+rVV10, with Bader's analysis of the density", "program": "our DFT code", "known_error": "In our tests on over 100 crystals, our DFT code's and VASP's mean charges of an element differed by 0.01 e in the median, and by about 0.3 e at most, in perchlorates, where our DFT code's match a calculation with all the electrons."}, "notes": ["Sites are numbered by element in the order of the structure's list, and are given only where an element's atoms differ by 0.05 e or more.", "A Bader charge is not an oxidation state: in a salt it's usually smaller, and in an alloy it also counts how the atoms share the space.", "Our own script averages the atoms' charges, and gives any maximum of the density on a bond between two like atoms of a non-metal or metalloid to those atoms.", "The remaining notes are on the crystal's structure and ground state.", "In a crystal of molecules, the gap in r²SCAN+rVV10 was typically 35 to 45% narrower than by G₀W₀ in our tests."], "values": {"mean_charges_e": {"C": 0.23, "H": 0.06, "O": -1.16, "S": 0.14, "F": -0.68}, "charges_of_unlike_sites_e": {"C1": 0.47, "C2": -0.02, "C3": -0.01, "C4": 1.8, "C5": 0.53, "C6": -0.16, "C7": -0.03, "C8": 0.0, "C9": -0.02, "C10": 0.01, "C11": 0.01, "H1": 0.06, "H2": 0.06, "H3": 0.09, "H4": 0.05, "H5": 0.03, "H6": 0.06, "H7": 0.07, "H8": 0.07}, "mean_basin_volumes_Å3": {"C": 9.5, "H": 6.3, "O": 13.1, "S": 27.6, "F": 15.3}}, "structure": {"cell": {"a": 6.799, "b": 8.523, "c": 10.072, "alpha": 90.95, "beta": 109.15, "gamma": 114.6}, "sites": [["C", "2i", 0.0127, 0.4557, 0.1816], ["C", "2i", 0.1633, 0.9073, 0.6128], ["C", "2i", 0.1923, 0.7714, 0.5586], ["C", "2i", 0.3057, 0.1622, 0.939], ["C", "2i", 0.315, 0.526, 0.4083], ["C", "2i", 0.3558, 0.0563, 0.7025], ["C", "2i", 0.3656, 0.3946, 0.3682], ["C", "2i", 0.4145, 0.7808, 0.593], ["C", "2i", 0.394, 0.0672, 0.3182], ["C", "2i", 0.4216, 0.9309, 0.2637], ["C", "2i", 0.452, 0.6359, 0.5428], ["H", "2i", -0.01, 0.8969, 0.5861], ["H", "2i", 0.0743, 0.6837, 0.8154], ["H", "2i", 0.0406, 0.6567, 0.4901], ["H", "2i", 0.1178, 0.4993, 0.8688], ["H", "2i", 0.1272, 0.4775, 0.1215], ["H", "2i", 0.2193, 0.0534, 0.2924], ["H", "2i", 0.2653, 0.3151, 0.2628], ["H", "2i", 0.2711, 0.8149, 0.1956], ["O", "2i", 0.1398, 0.5572, 0.3214], ["S", "2i", 0.315, 0.2292, 0.7709], ["F", "2i", 0.1451, -0.0031, 0.9244], ["F", "2i", 0.2531, 0.2696, 1.005], ["F", "2i", 0.5091, 0.173, 0.0272]], "relaxed_in": "r²SCAN+rVV10", "starting_structure": "a measured one from the Crystallography Open Database"}, "ground_state": {"method": "r²SCAN+rVV10", "program": "our DFT code", "energy_above_hull_meV_per_atom": 257, "magnetic_order": "none"}, "notes_on_the_results": {"notes": ["The remaining notes are on the crystal's structure and ground state.", "Its volume ends 9% smaller than in the measured structure from which it began. The calculation leaves out thermal and zero-point expansion."]}, "run_times": {"this_property": ["Our DFT code, r²SCAN+rVV10 single point with Bader charges (48 atoms, 96 k-points): 33 s on 16 vCPUs (AMD EPYC)."]}}